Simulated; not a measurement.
{"formula": "MnCuGa", "space_group": "P6_3/mmc", "property": "orbital make-up of the electronic states", "method": {"name": "r²SCAN, with Löwdin's projections of the states", "program": "our DFT code", "known_error": "In our tests on 61 crystals, our DFT code and VASP agreed within 0.05 eV on a centre and 1 point on a share nine times in ten, but another choice of orbitals often changes a share by 10 to 60% of itself, and typically moves a centre by 0.1 eV, or by 0.3 for an early metal's d and 0.7 for a metal's p."}, "notes": ["Our DFT code projects the states on free atoms' orbitals, made orthogonal by Löwdin's method, and our own script averages over energy, so counts and shares are approximate.", "A shell's centre is the mean energy of the middle 80% of its filled states, over all its element's atoms, and its marks are the means around their 10% and 90% points. Its count includes its share of the bonds, so a formally empty shell has one too.", "Energies are from the Fermi level, and states are counted down to −12 eV, or −17 for Ga 4s and Ga 4p. A shell may have gaps between its marks, so its centre is a mean and needn't be a level. Weight in a distant band can pull a mark far out, and the centre too.", "Densities of states are of both spins, and are converged to about 5%, except beside narrow peaks and in dips. Those at the Fermi level are averaged over about 0.1 eV, so beside a steep edge they take in its tail.", "The rest of the states lies in shells that aren't named, such as most elements' outer s, or in no orbital, as between the atoms. Most metals' empty p shells aren't projected on, so their neighbours' counts and shares take in part of that weight.", "The remaining notes are on the crystal's structure and ground state.", "r²SCAN can give a metal moments that are too large, or that the real one lacks, and can choose the wrong order.", "r²SCAN's large moments on Mn made several metals' volumes over 5% too large in our tests."], "structure": {"cell": {"a": 4.164, "c": 5.498}, "sites": [["Mn", "2a", 0, 0, 0], ["Cu", "2c", "1/3", "2/3", 0.25], ["Ga", "2d", "1/3", "2/3", 0.75]], "relaxed_in": "r²SCAN", "starting_structure": "a calculated one from the Alexandria database"}, "values": {"filled_shells": {"Mn 3d": {"electrons_per_atom": 5.6, "centre_eV": -3.17, "lower_mark_eV": -4.9, "upper_mark_eV": -1.3}, "Cu 3d": {"electrons_per_atom": 9.7, "centre_eV": -3.7, "lower_mark_eV": -4.7, "upper_mark_eV": -2.6}, "Ga 4s": {"electrons_per_atom": 1.3, "centre_eV": -7.22, "lower_mark_eV": -9.6, "upper_mark_eV": -2.3}, "Ga 4p": {"electrons_per_atom": 2.9, "centre_eV": -3.54, "lower_mark_eV": -7.1, "upper_mark_eV": -0.8}}, "states_at_the_fermi_level_per_eV_per_atom": 0.28, "mean_states_per_eV_per_atom_in_ranges_from_the_fermi_level": {"−1.5 to 0 eV": 0.41, "−0.3 to 0 eV": 0.29, "0 to 0.3 eV": 0.33, "0 to 1.5 eV": 0.47}, "shares_at_the_fermi_level_percent": {"Mn 3d": 45, "Ga 4p": 31, "Cu 3d": 10, "Ga 4s": 4, "the rest": 11}, "states_at_the_fermi_level_per_eV_per_atom_of_its_element": {"Mn 3d": 0.38, "Cu 3d": 0.081, "Ga 4s": 0.034, "Ga 4p": 0.26}}, "ground_state": {"method": "r²SCAN", "program": "our DFT code", "energy_above_hull_meV_per_atom": 0, "magnetic_order": "antiferromagnetic"}, "notes_on_the_results": {"notes": ["Within 1.5 eV of the Fermi level the density of states, per eV and atom and averaged over about 0.1 eV, is highest (0.64) at the upper end of that range. Within 1.5 eV of the Fermi level it is lowest (0.27) at −0.05 eV."]}, "run_times": {"this_property": ["Our DFT code, r²SCAN single point with density of states (12 atoms, 315 k-points, 1,728-point k-mesh for the density of states, spin-polarised): 55 s on 16 vCPUs (AMD EPYC)."]}}